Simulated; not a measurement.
{"reaction": "Cu(hfac)(vtms) + H2O → Cu(OH)(vtms) + Hhfac", "what": "Exchange of hfac in (hexafluoroacetylacetonato)(vinyltrimethylsilane)copper with H2O, in the gas", "ligands": {"hfac": "hexafluoroacetylacetonato", "vtms": "vinyltrimethylsilane", "OH": "hydroxo"}, "about": "Each species is calculated as one uncharged molecule in vacuum, in its lowest form found, whatever its form in a real solid, liquid or vapour. Molecules are chosen to fill series, and some have never been made.", "series": ["Exchange of hfac in Cu(hfac)(vtms) with a co-reactant, in the gas"], "method": {"program": "The DFT code, in Gaussian basis sets, with all electrons and scalar relativity (X2C).", "structures": "Shapes, conformers and spins were searched with the learned potential OrbMol-v2. The lowest few of each spin were then relaxed in PBE0-D3(BJ), which also gave the harmonic vibrations. That used x2c-TZVPPall on C and H, and the energies' basis on other atoms.", "energies": "Single points on those structures, each with a search for lower electronic states, in x2c-TZVPPall (quadruple zeta from K on) with added diffuse functions, and with no counterpoise correction. Open shells are unrestricted, and so is a singlet where that lowers it. Each species has the spin that is lowest in ωB97M-V, which is the main method. ωB97M(2) is a double hybrid.", "CCSD(T)": "On restricted Hartree–Fock orbitals, in x2c-TZVPPall, plus MP2's change on going to x2c-QZVPPall with added diffuse functions. Hf to Hg instead have cc-pwCVTZ-PP and cc-pwCVQZ-PP, with core potentials. The valence is correlated, with any shells just under it, and the rest is frozen. It isn't extrapolated to a complete basis.", "thermal_terms": "An ideal gas at 1 bar, of rigid rotors with PBE0-D3(BJ)'s unscaled harmonic vibrations. The entropy of modes under about 100 cm⁻¹ is damped by Grimme's formula. Only one conformer counts, so entropies and free energies of floppy molecules are rough. All the methods share these terms, and the spin–orbit shift.", "charges_and_bond_orders": "Intrinsic charges and spin populations come from the DFT code's own form of intrinsic atomic orbitals, and bond orders are Wiberg–Mayer indices in similar orbitals.", "spin_orbit_coupling": "Only degenerate radicals' first-order lowering is counted, from their PBE0 orbitals, or for a free atom from the DFT code's built-in PBE atom."}, "check_against_measurements": "This reaction counts as unchecked, as the check had too few cases like it. On 30 measured exchange enthalpies (nearly all the mean, per ligand, of replacing all of a centre's halides, methyls or hydrides with HF or water), ωB97M-V is off by a mean of 5 kJ/mol (11%), and passes the marks that were set beforehand.", "check_of_the_search": "Of 139 random reactions that were searched again, with 2.5 times the effort and other random starts, 0 of 263 species and 2 of 32 saddles came out over 4 kJ/mol lower. The largest fall in a barrier was 41 kJ/mol (13%). The reaction enthalpies moved by a mean of 0.1 kJ/mol (0.04%). That leaves out 1 whose repeat hadn't ended.", "products_less_reactants": {"enthalpy_at_298_K_kJ_per_mol": {"ωB97M-V": 129.0, "PBE0-D3(BJ)": 126.1, "r²SCAN-D4": 128.4, "ωB97M(2)": 127.0, "CCSD(T)": 136.1}, "agreement": "The 5 values agree on its sign. They span 10 kJ/mol, or 8% of ωB97M-V's.", "its_parts_kJ_per_mol": {"ωB97M-V electronic energy": 128.7, "spin–orbit shift": 0.0, "PBE0-D3(BJ) zero-point energy": 5.2, "heating to 298 K": -5.0}, "PBE0-D3(BJ)_entropy_at_298_K_J_per_mol_K": 49, "ωB97M-V_Gibbs_energy_at_1_bar_kJ_per_mol": {"298 K": 114, "500 K": 103, "700 K": 91}, "D3(BJ)_dispersion's_part_of_PBE0's_value_kJ_per_mol": 10.8}, "barrier": {"path": "One step, in the reactant's spin, in which one molecule of the co-reactant binds to the centre, and passes a hydrogen to the leaving ligand's donor atom. No other mechanism was searched, and one may be faster. Any complex of the two reactants isn't calculated here. Where a Lewis acid meets a base such as NH3 or H2O, the barrier from their complex can be higher by 100 kJ/mol or more.", "no_result": "In 32 tries the learned potential OrbMol-v2 found no saddle point that joins these reactants and products. That doesn't show that there is none."}, "species": [{"species": "Cu(hfac)(vtms)", "name": "(hexafluoroacetylacetonato)(vinyltrimethylsilane)copper", "formula": "C10H13CuF6O2Si", "spin": "singlet", "starts_relaxed": {"by the learned potential": 48, "by DFT, until clearly higher": 3}, "in_PBE0-D3(BJ)": {"bonds_to_the_centre": [{"ligand": "hfac", "count": 1, "binds": "by 2 of its 2 possible donor atoms", "distances_Å": {"Cu–O": [1.941, 1.942]}, "sum_of_those_bonds'_orders": 0.42, "ligand's_intrinsic_charge_e": -0.75}, {"ligand": "vtms", "count": 1, "binds": "by 2 of its 2 possible donor atoms", "distances_Å": {"Cu–C": [1.976, 1.983]}, "sum_of_those_bonds'_orders": 0.77, "ligand's_intrinsic_charge_e": -0.16}], "angles_degrees": {"O–Cu–O": [95], "O–Cu–vtms": [132, 133]}, "centre's_charge_e": {"intrinsic": 0.91, "Bader": 0.77}, "dipole_moment_D": 3.47, "highest_filled_level_eV": -7.38, "orbital_gap_eV": 4.94, "zero_point_energy_kJ_per_mol": 584.6, "entropy_at_298_K_J_per_mol_K": 683, "strongest_harmonic_infrared_bands_[cm⁻¹,km/mol]": [[1194, 481], [1236, 514], [1281, 469], [1548, 248], [1704, 466]], "atoms_Å": "Cu 0.000 0.000 0.000; F -3.496 2.196 2.062; C -3.398 2.375 0.744; F -3.706 3.646 0.481; F -4.311 1.604 0.154; C -1.988 1.988 0.263; O -1.698 0.796 0.500; C -1.212 2.963 -0.362; C 0.075 2.701 -0.823; C 0.856 3.840 -1.501; F 1.967 4.107 -0.811; F 1.216 3.476 -2.733; F 0.154 4.969 -1.597; O 0.722 1.632 -0.766; H -1.621 3.950 -0.492; C 0.064 -1.924 0.444; C 1.251 -1.530 -0.154; Si 1.674 -1.745 -1.978; C 2.953 -0.466 -2.437; C 2.355 -3.474 -2.213; C 0.116 -1.529 -2.995; H -0.734 -2.382 -0.133; H -0.020 -2.045 1.521; H 2.081 -1.306 0.518; H 2.571 0.542 -2.269; H 3.232 -0.557 -3.489; H 3.861 -0.588 -1.842; H 1.614 -4.229 -1.940; H 3.242 -3.636 -1.595; H 2.639 -3.640 -3.255; H -0.263 -0.506 -2.929; H 0.323 -1.735 -4.048; H -0.678 -2.208 -2.679"}}, {"species": "H2O", "name": "water", "formula": "H2O", "smiles": "O", "spin": "singlet"}, {"species": "Cu(OH)(vtms)", "name": "hydroxo(vinyltrimethylsilane)copper", "formula": "C5H13CuOSi", "spin": "singlet", "starts_relaxed": {"by the learned potential": 48, "by DFT, until clearly higher": 2}, "in_PBE0-D3(BJ)": {"bonds_to_the_centre": [{"ligand": "OH", "count": 1, "distances_Å": {"Cu–O": 1.767}, "bond_order": 0.53, "relaxed_force_constant_N_per_m": 327, "ligand's_intrinsic_charge_e": -0.68}, {"ligand": "vtms", "count": 1, "binds": "by 2 of its 2 possible donor atoms", "distances_Å": {"Cu–C": [1.985, 1.99]}, "sum_of_those_bonds'_orders": 0.72, "ligand's_intrinsic_charge_e": -0.12}], "angles_degrees": {"O–Cu–vtms": [174]}, "centre's_charge_e": {"intrinsic": 0.8, "Bader": 0.65}, "dipole_moment_D": 3.98, "highest_filled_level_eV": -6.79, "orbital_gap_eV": 5.34, "zero_point_energy_kJ_per_mol": 441.6, "entropy_at_298_K_J_per_mol_K": 473, "strongest_harmonic_infrared_bands_[cm⁻¹,km/mol]": [[297, 70], [669, 86], [860, 135], [870, 172], [1275, 77]], "atoms_Å": "Cu 0.000 0.000 0.000; O 0.570 -1.284 1.072; H 1.087 -0.995 1.824; C -1.201 1.293 -0.920; C -0.031 1.131 -1.631; Si 0.226 -0.074 -3.061; C 1.872 -0.925 -2.826; C 0.227 0.926 -4.645; C -1.173 -1.314 -3.067; H -1.365 2.151 -0.275; H -2.089 0.712 -1.156; H 0.741 1.887 -1.479; H 2.687 -0.199 -2.777; H 2.078 -1.600 -3.660; H 1.884 -1.508 -1.903; H 0.394 0.277 -5.508; H -0.725 1.440 -4.788; H 1.019 1.678 -4.637; H -1.049 -2.011 -3.900; H -1.191 -1.901 -2.146; H -2.145 -0.831 -3.186"}}, {"species": "Hhfac", "name": "hexafluoroacetylacetone (enol)", "formula": "C5H2F6O2", "smiles": "O=C(/C=C(\\O)C(F)(F)F)C(F)(F)F", "spin": "singlet"}], "run_times": ["search over shapes, conformers and spins, with the learned potential OrbMol-v2, 4 runs (3 to 33 atoms): 13 to 285 s each on 4 vCPUs (AMD EPYC, Intel Xeon).", "PBE0-D3(BJ) relaxations and vibrations, in the DFT code (33 atoms): 640 s on 16 vCPUs (AMD EPYC).", "single points in four functionals, with PBE0's charges and bond orders, in the DFT code (33 atoms): 204 s on 16 vCPUs (AMD EPYC).", "PBE0-D3(BJ) relaxations and vibrations, in the DFT code (3 atoms): 7 s on 4 vCPUs (AMD EPYC).", "single points in four functionals, with PBE0's charges and bond orders, in the DFT code (3 atoms): 13 s on 4 vCPUs (AMD EPYC).", "PBE0-D3(BJ) relaxations and vibrations, in the DFT code, 2 runs (15 to 21 atoms): 81 to 195 s each on 8 vCPUs (AMD EPYC).", "single points in four functionals, with PBE0's charges and bond orders, in the DFT code, 2 runs (15 to 21 atoms): 58 to 90 s each on 8 vCPUs (AMD EPYC).", "CCSD(T) in a triple-zeta basis, and MP2 in a quadruple-zeta one, in the DFT code (33 atoms): 188 s on one H200.", "CCSD(T) in a triple-zeta basis, and MP2 in a quadruple-zeta one, in the DFT code (3 atoms): 3 s on 4 vCPUs (AMD EPYC).", "CCSD(T) in a triple-zeta basis, and MP2 in a quadruple-zeta one, in the DFT code (21 atoms): 328 s on 32 vCPUs (AMD EPYC).", "CCSD(T) in a triple-zeta basis, and MP2 in a quadruple-zeta one, in the DFT code (15 atoms): 618 s on 16 vCPUs (AMD EPYC).", "search for the saddle point, with the learned potential OrbMol-v2 (36 atoms): 2,016 s on 4 vCPUs (AMD EPYC)."]}